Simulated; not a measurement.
{"formula": "ScPuO5", "space_group": "C2/c", "property": "refractive index and optical absorption", "method": {"name": "r²SCAN by independent particles, moved to HSE06's gap, without excitons, local fields, phonons or spin–orbit coupling", "program": "dft", "known_error": "We have no test on magnets, and in our tests on 54 other crystals with direct gaps over 1.2 eV, it missed the refractive index measured below the gap by 3% on average."}, "notes": ["In a magnet one shift for all transitions is crude, and those within an ion's own shell, which colour many such crystals, are missing. With Pu, spin–orbit coupling could lower the edge by anything from almost nothing to about 1.2 eV, and no value from this spectrum is corrected for that. If p, d or f levels of Pu form a band edge, spin–orbit coupling mixes them, which can brighten a weak or forbidden transition, though not one that parity forbids, and can shrink the spread between polarisations. r²SCAN misplaces the f levels of Pu, so the transitions from or to them are unreliable.", "Spin–orbit coupling, which is left out, splits a partly filled f shell, and may change the gap and this spectrum markedly.", "The onsets share the error of HSE06's gap. We have no test on such magnets, and in our tests on four magnetic dioxides of actinides HSE06 missed the measured gap by 0.3 eV on average.", "The remaining notes are on the crystal's structure and ground state.", "A partly filled 5f shell has several states in r²SCAN, and a calculation can end in one that is up to 0.1 eV per atom above the lowest, with another gap and another ranking of the magnetic orders.", "r²SCAN puts the filled 5f levels of plutonium too high and the empty ones too low, so the real gap may be much wider than r²SCAN's, as it was by 1.5 to 2 eV in our tests of three dioxides.", "With spin–orbit coupling a gap in r²SCAN is usually too narrow, so it needn't be nearer the real one than the gap without.", "r²SCAN can choose the wrong magnetic order, or give one to a crystal that really has none."], "caution": "The crystal's structure or ground state is in some doubt; see the notes after the results.", "values": {"refractive_index_at_long_wavelengths": 2.32, "electronic_permittivity": 5.41, "refractive_index_at_589_nm": 2.49, "refractive_index_at_589_nm_by_polarisation": {"along c": 2.3, "perpendicular to the bc plane": 2.53, "along b": 2.64}, "birefringence_at_long_wavelengths": 0.301, "birefringence_at_589_nm": 0.339, "abbe_number": 8.6, "onset_of_direct_absorption_at_1_per_μm_eV": 2.97, "onset_above_band_gap_eV": 0.09, "onset_of_direct_absorption_at_10_per_μm_eV": 3.16, "direct_absorption_at_589_nm_per_μm": 0, "efficiency_of_an_ideal_solar_cell_0.5_μm_thick_by_direct_absorption_percent": 4.8}, "structure": {"cell": {"a": 8.88, "b": 6.203, "c": 7.956, "beta": 117.2}, "sites": [["Sc", "4e", 0, 0.4671, 0.25], ["Pu", "4a", 0, 0, 0], ["O", "4e", 0, 0.1369, 0.25], ["O", "8f", 0.0145, 0.3042, 0.9489], ["O", "8f", 0.2357, 0.0212, 0.6266]], "relaxed_in": "r²SCAN", "starting_structure": "a calculated one from the Alexandria database"}, "ground_state": {"method": "r²SCAN", "program": "dft", "energy_above_hull_meV_per_atom": 113, "magnetic_order": "antiferromagnetic"}, "notes_on_the_results": {"notes": ["Every transition is moved up by 1.16 eV, which makes the least direct gap 2.91 eV, as in HSE06. The band gap in HSE06 is 2.89 eV, and without phonons nothing is absorbed between the two.", "The transition across r²SCAN's least direct gap is forbidden or nearly so: its Kane energy 2|p|²/m is under 0.01 eV. No transition at that point up to 3.0 eV higher has a mean Kane energy of 1 eV.", "Some polarisation reaches 1 per μm at 2.94 eV, and at 3.08 eV all of them do, a spread of 0.14 eV. The first polarisation lies at 12° from c and the last at 36° from a, 88° apart.", "Up to 10 eV, the mean ε₂, smoothed by 0.1 eV, has peaks of 5.0 at 3.4 eV, 4.7 at 5.9 eV, 6.0 at 6.8 eV and 4.9 at 8.9 eV.", "Sunlight (AM1.5G) offers 2.5 mA/cm² above the band gap of 2.89 eV, of which a film 500 nm thick on a mirror, with no reflection at its front, absorbs 2.0. With only the radiative loss of a perfect absorber with that gap, a film's efficiency would be 4.8%.", "The remaining notes are on the crystal's structure and ground state.", "The ground state's moments on plutonium are the spins alone, without the orbital moments that spin–orbit coupling brings. The real moments on plutonium, and their order, may be quite different, or they may vanish."]}, "run_times": {"this_property": ["HSE06 single point with band energies, 2 runs (28 atoms, 24 k-points, bands at 6 k-points, spin-polarised): 9.4 to 33 min each on 16 vCPUs.", "PBEsol+U single point, 2 runs (28 atoms, 8 k-points, spin-polarised): 24 to 29 s each on 4 vCPUs (Intel Xeon).", "PBEsol+U search for the lowest filling of the orbitals (28 atoms, 8 k-points, spin-polarised, light settings): 1.8 min on 4 vCPUs (Intel Xeon).", "r²SCAN single point with independent-particle optics, 2 runs (28 atoms, 126 k-points, spin-polarised): 79 s (1 k-point for the optics, 108 empty bands) and 1.8 h (152 empty bands, k·p interpolation between the k-points) on 16 vCPUs (Intel Xeon).", "Together these used 41 vCPU-hours."]}}